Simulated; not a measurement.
{"formula": "Fr4AgBr3", "space_group": "Cmmm", "property": "refractive index and optical absorption", "method": {"name": "r²SCAN+rVV10 by independent particles, moved to HSE06's gap, without excitons, local fields, phonons or spin–orbit coupling", "program": "dft", "known_error": "In our tests on 54 crystals with direct gaps over 1.2 eV, it missed the refractive index measured below the gap by 3% on average, while Abbe numbers were about a quarter too high, and absorption near the edge was often only half the measured."}, "notes": ["The onsets share the error of HSE06's gap. In our tests on 80 compounds of Cu or Ag, HSE06 missed the measured gap by 0.35 eV on average, and was usually too narrow.", "Coordinates of k are in the reciprocal axes of the conventional cell.", "The remaining notes are on the crystal's structure and ground state.", "Nearly all the compounds of Fr from which the hull is built are copies of like elements' compounds, so a missing competing phase is likelier than usual.", "r²SCAN+rVV10 puts Cu's and Ag's filled d levels too high, so such a compound's gap is typically 1 to 2 eV too narrow, and can close."], "values": {"refractive_index_at_long_wavelengths": 1.85, "electronic_permittivity": 3.42, "refractive_index_at_589_nm": 2.03, "refractive_index_at_589_nm_by_polarisation": {"along a": 2.01, "along b": 2.0, "along c": 2.09}, "birefringence_at_long_wavelengths": 0.016, "birefringence_at_589_nm": 0.091, "abbe_number": null, "onset_of_direct_absorption_at_1_per_μm_eV": 2.64, "onset_above_band_gap_eV": 0.31, "onset_of_direct_absorption_at_10_per_μm_eV": 2.66, "direct_absorption_at_589_nm_per_μm": 0, "efficiency_of_an_ideal_solar_cell_0.5_μm_thick_by_direct_absorption_percent": 8.6}, "structure": {"cell": {"a": 10.51, "b": 14.806, "c": 5.223}, "sites": [["Fr", "4g", 0.2449, 0, 0], ["Fr", "4j", 0, 0.2482, 0.5], ["Ag", "2c", 0.5, 0, 0.5], ["Br", "2d", 0, 0, 0.5], ["Br", "4e", 0.25, 0.25, 0]], "relaxed_in": "r²SCAN+rVV10", "starting_structure": "a guess, made by putting other elements into another crystal's structure, with its cell estimated from like compounds, by learned potentials and a fit to DFT's volumes"}, "ground_state": {"method": "r²SCAN+rVV10", "program": "dft", "energy_above_hull_meV_per_atom": 115, "magnetic_order": "none"}, "notes_on_the_results": {"notes": ["Every transition is moved up by 0.26 eV, which makes the least direct gap 2.64 eV, as in HSE06. The band gap in HSE06 is 2.33 eV, and without phonons nothing is absorbed between the two.", "The transition across r²SCAN+rVV10's least direct gap, at the zone-boundary point k = (0.5, 0.5, 0.5), is allowed: its Kane energy 2|p|²/m is 1.56 eV, as a mean over polarisations (0.00 along a, 0.00 along b and 4.7 along c).", "The polarisations' onsets lie close together: their spread, from where one reaches 1 per μm to where all do, is 0.06 eV.", "Up to 10 eV, the mean ε₂, smoothed by 0.1 eV, has peaks of 4.0 at 3.4 eV, 1.9 at 5.7 eV, 2.0 at 7.4 eV and 2.5 at 9.4 eV.", "The mean index rises by 0.3763 from 656 to 486 nm, for an Abbe number of 2.7, which doesn't count, since the crystal absorbs at or near those wavelengths.", "Sunlight (AM1.5G) offers 8.5 mA/cm² above the band gap of 2.33 eV, of which a film 500 nm thick on a mirror, with no reflection at its front, absorbs 4.6 by direct transitions. With only the radiative loss of a perfect absorber with that gap, a film's efficiency would be 8.6%. With so indirect a gap a real film also absorbs with a phonon's help, as silicon does, and could be far more efficient."]}, "run_times": {"this_property": ["HSE06 single point with band energies (8 atoms, 45 k-points, bands at 7 k-points): 27 s on 32 vCPUs (Intel Xeon).", "r²SCAN+rVV10 single point with independent-particle optics, 2 runs (8 atoms, 54 k-points): 69 s (1 k-point for the optics, 21 empty bands) and 11 min (66 empty bands, k·p interpolation between the k-points) on 4 vCPUs (Intel Xeon).", "Together these used 62 vCPU-minutes."]}}